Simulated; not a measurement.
{"formula": "Hf2AuSb3", "space_group": "P-4m2", "property": "electric field gradients and quadrupole couplings", "method": {"name": "r²SCAN", "program": "dft", "known_error": "These runs use's own PAW data, which differ from the ground state's."}, "notes": ["The gradients are for atoms at rest. Vzz is the tensor's principal value of largest size. A coupling is the size of eQVzz/h, for the isotope's tabulated quadrupole moment Q (Stone, IAEA, INDC(NDS)-0833, 2021). A site's number counts its element's sites in the structure's order.", "Spin–orbit coupling is left out, which can move the gradients at and beside Hf, Au and Sb. In our tests it moved some heavy elements' by next to nothing, and Bi's in Bi₂Se₃ by over half."], "caution": "Some of these results are doubtful; see the notes after them.", "values": {"sites": {"Hf": {"Vzz_1e21_V_per_m2": -1.31, "asymmetry": 0.7, "isotope": "177Hf", "quadrupole_coupling_size_MHz": 107, "highest_NQR_line_MHz": 21.7}, "Au": {"Vzz_1e21_V_per_m2": 17.0, "asymmetry": 0.0, "Vzz_axis": "along c", "isotope": "197Au", "quadrupole_coupling_size_MHz": 225, "highest_NQR_line_MHz": 113}, "Sb1": {"Vzz_1e21_V_per_m2": -25.8, "asymmetry": 0.0, "isotope": "121Sb", "quadrupole_coupling_size_MHz": 339, "highest_NQR_line_MHz": 102}, "Sb2": {"Vzz_1e21_V_per_m2": 6.25, "asymmetry": 0.8, "isotope": "121Sb", "quadrupole_coupling_size_MHz": 82.1, "highest_NQR_line_MHz": 22.4}}}, "structure": {"cell": {"a": 3.983, "c": 8.576}, "sites": [["Hf", "2g", 0, 0.5, 0.2681], ["Au", "1a", 0, 0, 0], ["Sb", "1b", 0.5, 0.5, 0], ["Sb", "2g", 0, 0.5, 0.6232]], "relaxed_in": "r²SCAN", "starting_structure": "a calculated one, made by putting other elements into a structure from the Materials Project or the Crystallography Open Database and relaxing it with the learned potential PET-OMat"}, "ground_state": {"method": "r²SCAN", "program": "dft", "energy_above_hull_meV_per_atom": 29, "magnetic_order": "none"}, "notes_on_the_results": {"notes": ["By Löwdin's projections in the DFT code, Au's d orbitals hold 9.60 electrons, and dxy + dx²−y² − (dxz + dyz)/2 − dz² is −0.03, with z along the axis of Vzz. These counts move charge from anions to cations, so they compare only between sites with like neighbours, and to about 0.03 electron. A positive imbalance makes Vzz more positive, but uneven p orbitals, which aren't counted, often outweigh it.", "The gradient at Au is less sure than the known error says. Those of linear gold(I) were 11 to 38% too small, and those of square-planar gold(III) up to 1.9 mm/s off, most of all where the measured one is near zero.", "At Hf, Sb1 and Sb2, a coarser mesh of k-points may change the gradient by up to a quarter, or by 0.04 × 10²¹ V/m² where it is small."]}, "run_times": {"this_property": ["r²SCAN single point with electric field gradients (6 atoms, 2,890 k-points): 2.1 min on 4 vCPUs (Intel Xeon).", "r²SCAN single point with electric field gradients on a coarser k-mesh as a check (6 atoms, 1,280 k-points): 67 s on 4 vCPUs (Intel Xeon).", "r²SCAN single point (6 atoms, 648 k-points): 29 s on 4 vCPUs (AMD EPYC).", "Together these used 15 vCPU-minutes."]}}